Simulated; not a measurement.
{"series": "Ions by the loss of X from In(OH)2X, in the gas", "what_changes": "the ligand X", "about": "These values are gathered from the members' own records, and the series may have further members that aren't given here. A pair of members is compared in the methods that have both. The methods disagree on it if two put it in opposite orders, each by more than any stated margin, and it's otherwise too close to tell if one is within that margin. Signs are counted likewise. A percentage is null where the mean size is within the margin. Agreement between methods doesn't show that they're right.", "quantities": [{"quantity": "the threshold at 0 K of dissociative attachment, with the electron on what is lost, in eV", "methods_and_checks": ["A threshold is the least energy that an electron has to bring for the parts at rest, with no barrier or resonance calculated, and a negative one means that the step gives out energy. Single points in PySCF, in a triple-zeta basis with diffuse functions (quadruple zeta for CCSD(T)), on ωB97X-D3(BJ) structures, with a shared spin–orbit shift and, unless the value is vertical, zero-point energy. A member may never have been made. Each ion has the lowest form that any start reached. Other isomers weren't searched for, and may lie lower. Thresholds of attachment aren't checked against measurements."], "members": [{"member": "e⁻ + InH(OH)2 → In(OH)2 + H⁻ (X = H)", "ωB97M-V": 2.17, "PBE0-D3(BJ)": 2.16, "r²SCAN-D4": 2.06, "B2GP-PLYP-D3(BJ)": 2.29, "CCSD(T)": 2.21}, {"member": "e⁻ + InMe(OH)2 → In(OH)2 + CH3⁻ (X = Me)", "ωB97M-V": 2.64, "PBE0-D3(BJ)": 2.61, "r²SCAN-D4": 2.47, "B2GP-PLYP-D3(BJ)": 2.64, "CCSD(T)": 2.64}, {"member": "e⁻ + InF(OH)2 → In(OH)2 + F⁻ (X = F)", "ωB97M-V": 1.26, "PBE0-D3(BJ)": 1.19, "r²SCAN-D4": 1.2, "B2GP-PLYP-D3(BJ)": 1.18, "CCSD(T)": 1.32}, {"member": "e⁻ + InCl(OH)2 → In(OH)2 + Cl⁻ (X = Cl)", "ωB97M-V": 0.2, "PBE0-D3(BJ)": 0.17, "r²SCAN-D4": 0.1, "B2GP-PLYP-D3(BJ)": 0.2, "CCSD(T)": 0.26}, {"member": "e⁻ + In(OH)3 → In(OH)2 + OH⁻ (X = OH, hydroxo)", "ωB97M-V": 1.82, "PBE0-D3(BJ)": 1.76, "r²SCAN-D4": 1.7, "B2GP-PLYP-D3(BJ)": 1.75, "CCSD(T)": 1.83}], "agreement": {"margin": 0.05, "all methods": {"on_each_member's_sign": {"agree": 5, "disagree": 0}, "on_each_pair's_order": {"agree": 10, "disagree": 0}}, "PBE0-D3(BJ) against ωB97M-V": {"on_each_member's_sign": {"agree": 5, "disagree": 0}, "on_each_pair's_order": {"agree": 10, "disagree": 0}, "mean_difference": -0.04, "mean_absolute_difference_as_percent_of_the_mean_size": 2.5, "mean_absolute_difference_in_changes_between_members_as_percent_of_their_mean_size": 2.6}, "r²SCAN-D4 against ωB97M-V": {"on_each_member's_sign": {"agree": 5, "disagree": 0}, "on_each_pair's_order": {"agree": 10, "disagree": 0}, "mean_difference": -0.112, "mean_absolute_difference_as_percent_of_the_mean_size": 6.9, "mean_absolute_difference_in_changes_between_members_as_percent_of_their_mean_size": 4.1}, "B2GP-PLYP-D3(BJ) against ωB97M-V": {"on_each_member's_sign": {"agree": 5, "disagree": 0}, "on_each_pair's_order": {"agree": 10, "disagree": 0}, "mean_difference": -0.006, "mean_absolute_difference_as_percent_of_the_mean_size": 3.3, "mean_absolute_difference_in_changes_between_members_as_percent_of_their_mean_size": 8.1}, "CCSD(T) against ωB97M-V": {"on_each_member's_sign": {"agree": 5, "disagree": 0}, "on_each_pair's_order": {"agree": 10, "disagree": 0}, "mean_difference": 0.034, "mean_absolute_difference_as_percent_of_the_mean_size": 2.1, "mean_absolute_difference_in_changes_between_members_as_percent_of_their_mean_size": 2.9}}}, {"quantity": "the threshold at 0 K of dissociative ionisation, in eV", "methods_and_checks": ["A threshold is the least energy that an electron has to bring for the parts at rest, with no barrier or resonance calculated, and a negative one means that the step gives out energy. Single points in PySCF, in a triple-zeta basis with diffuse functions (quadruple zeta for CCSD(T)), on ωB97X-D3(BJ) structures, with a shared spin–orbit shift and, unless the value is vertical, zero-point energy. A member may never have been made. Each ion has the lowest form that any start reached. Other isomers weren't searched for, and may lie lower. The check that follows covers only the members that are marked as within it. On 16 measured thresholds of dissociative ionisation (of halomethanes, three hydrides and three carbonyls), ωB97M-V is off by a mean of 0.25 eV (2.1%), which passes the limit of 3% that was set beforehand, as do its trends."], "members": [{"member": "e⁻ + InH(OH)2 → In(OH)2⁺ + H + 2 e⁻ (X = H)", "ωB97M-V": 10.62, "PBE0-D3(BJ)": 10.46, "r²SCAN-D4": 10.55, "B2GP-PLYP-D3(BJ)": 10.51, "CCSD(T)": 10.64}, {"member": "e⁻ + InMe(OH)2 → In(OH)2⁺ + CH3 + 2 e⁻ (X = Me)", "ωB97M-V": 10.38, "PBE0-D3(BJ)": 10.26, "r²SCAN-D4": 10.14, "B2GP-PLYP-D3(BJ)": 10.31, "CCSD(T)": 10.4}, {"member": "e⁻ + InF(OH)2 → In(OH)2⁺ + F + 2 e⁻ (X = F)", "ωB97M-V": 12.29, "PBE0-D3(BJ)": 12.13, "r²SCAN-D4": 12.29, "B2GP-PLYP-D3(BJ)": 12.25, "CCSD(T)": 12.36}, {"member": "e⁻ + InCl(OH)2 → In(OH)2⁺ + Cl + 2 e⁻ (X = Cl)", "ωB97M-V": 11.48, "PBE0-D3(BJ)": 11.41, "r²SCAN-D4": 11.48, "B2GP-PLYP-D3(BJ)": 11.42, "CCSD(T)": 11.49}, {"member": "e⁻ + In(OH)3 → In(OH)2⁺ + OH + 2 e⁻ (X = OH, hydroxo)", "ωB97M-V": 11.21, "PBE0-D3(BJ)": 11.06, "r²SCAN-D4": 11.12, "B2GP-PLYP-D3(BJ)": 11.2, "CCSD(T)": 11.32}], "agreement": {"margin": 0.05, "all methods": {"on_each_member's_sign": {"agree": 5, "disagree": 0}, "on_each_pair's_order": {"agree": 10, "disagree": 0}}, "PBE0-D3(BJ) against ωB97M-V": {"on_each_member's_sign": {"agree": 5, "disagree": 0}, "on_each_pair's_order": {"agree": 10, "disagree": 0}, "mean_difference": -0.132, "mean_absolute_difference_as_percent_of_the_mean_size": 1.2, "mean_absolute_difference_in_changes_between_members_as_percent_of_their_mean_size": 4.7}, "r²SCAN-D4 against ωB97M-V": {"on_each_member's_sign": {"agree": 5, "disagree": 0}, "on_each_pair's_order": {"agree": 10, "disagree": 0}, "mean_difference": -0.08, "mean_absolute_difference_as_percent_of_the_mean_size": 0.7, "mean_absolute_difference_in_changes_between_members_as_percent_of_their_mean_size": 12.2}, "B2GP-PLYP-D3(BJ) against ωB97M-V": {"on_each_member's_sign": {"agree": 5, "disagree": 0}, "on_each_pair's_order": {"agree": 10, "disagree": 0}, "mean_difference": -0.058, "mean_absolute_difference_as_percent_of_the_mean_size": 0.5, "mean_absolute_difference_in_changes_between_members_as_percent_of_their_mean_size": 4.9}, "CCSD(T) against ωB97M-V": {"on_each_member's_sign": {"agree": 5, "disagree": 0}, "on_each_pair's_order": {"agree": 10, "disagree": 0}, "mean_difference": 0.046, "mean_absolute_difference_as_percent_of_the_mean_size": 0.4, "mean_absolute_difference_in_changes_between_members_as_percent_of_their_mean_size": 5.3}}}, {"quantity": "the threshold at 0 K of dissociative attachment, with the electron on what remains, in eV", "methods_and_checks": ["A threshold is the least energy that an electron has to bring for the parts at rest, with no barrier or resonance calculated, and a negative one means that the step gives out energy. Single points in PySCF, in a triple-zeta basis with diffuse functions (quadruple zeta for CCSD(T)), on ωB97X-D3(BJ) structures, with a shared spin–orbit shift and, unless the value is vertical, zero-point energy. A member may never have been made. Each ion has the lowest form that any start reached. Other isomers weren't searched for, and may lie lower. Thresholds of attachment aren't checked against measurements."], "members": [{"member": "e⁻ + InH(OH)2 → In(OH)2⁻ + H (X = H)", "ωB97M-V": 0.53, "PBE0-D3(BJ)": 0.47, "r²SCAN-D4": 0.47, "B2GP-PLYP-D3(BJ)": 0.38, "CCSD(T)": 0.47}, {"member": "e⁻ + InMe(OH)2 → In(OH)2⁻ + CH3 (X = Me)", "ωB97M-V": 0.29, "PBE0-D3(BJ)": 0.26, "r²SCAN-D4": 0.07, "B2GP-PLYP-D3(BJ)": 0.18, "CCSD(T)": 0.22}, {"member": "e⁻ + InF(OH)2 → In(OH)2⁻ + F (X = F)", "ωB97M-V": 2.2, "PBE0-D3(BJ)": 2.14, "r²SCAN-D4": 2.22, "B2GP-PLYP-D3(BJ)": 2.12, "CCSD(T)": 2.19}, {"member": "e⁻ + InCl(OH)2 → In(OH)2⁻ + Cl (X = Cl)", "ωB97M-V": 1.39, "PBE0-D3(BJ)": 1.42, "r²SCAN-D4": 1.41, "B2GP-PLYP-D3(BJ)": 1.29, "CCSD(T)": 1.32}, {"member": "e⁻ + In(OH)3 → In(OH)2⁻ + OH (X = OH, hydroxo)", "ωB97M-V": 1.12, "PBE0-D3(BJ)": 1.07, "r²SCAN-D4": 1.05, "B2GP-PLYP-D3(BJ)": 1.07, "CCSD(T)": 1.14}], "agreement": {"margin": 0.05, "all methods": {"on_each_member's_sign": {"agree": 5, "disagree": 0}, "on_each_pair's_order": {"agree": 10, "disagree": 0}}, "PBE0-D3(BJ) against ωB97M-V": {"on_each_member's_sign": {"agree": 5, "disagree": 0}, "on_each_pair's_order": {"agree": 10, "disagree": 0}, "mean_difference": -0.034, "mean_absolute_difference_as_percent_of_the_mean_size": 4.2, "mean_absolute_difference_in_changes_between_members_as_percent_of_their_mean_size": 4.5}, "r²SCAN-D4 against ωB97M-V": {"on_each_member's_sign": {"agree": 5, "disagree": 0}, "on_each_pair's_order": {"agree": 10, "disagree": 0}, "mean_difference": -0.062, "mean_absolute_difference_as_percent_of_the_mean_size": 7.1, "mean_absolute_difference_in_changes_between_members_as_percent_of_their_mean_size": 12.2}, "B2GP-PLYP-D3(BJ) against ωB97M-V": {"on_each_member's_sign": {"agree": 5, "disagree": 0}, "on_each_pair's_order": {"agree": 10, "disagree": 0}, "mean_difference": -0.098, "mean_absolute_difference_as_percent_of_the_mean_size": 8.9, "mean_absolute_difference_in_changes_between_members_as_percent_of_their_mean_size": 4.9}, "CCSD(T) against ωB97M-V": {"on_each_member's_sign": {"agree": 5, "disagree": 0}, "on_each_pair's_order": {"agree": 10, "disagree": 0}, "mean_difference": -0.038, "mean_absolute_difference_as_percent_of_the_mean_size": 4.2, "mean_absolute_difference_in_changes_between_members_as_percent_of_their_mean_size": 5.1}}}]}